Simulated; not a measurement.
{"formula": "CsTmZnSe3", "space_group": "Cmcm", "property": "point defect", "of": {"defect": "Tm on Zn's site"}, "method": {"name": "r²SCAN+rVV10 supercell at one k-point, searched from several starting structures in PBEsol, corrected for its size, and set against HSE06's band edges, with the 4f electrons of Tm held in the core, as many as Tm³⁺ has", "program": "VASP 6.6.1, with our DFT code for the band edges and the permittivity, and pydefect 0.10.1 for the correction", "known_error": "This sort of defect wasn't checked systematically, but donors' levels deeper than 0.1 eV were 0.4 eV from measured ones on average, and anion vacancies' 0.6 eV; any level at which the 4f shell of Tm gains or loses an electron is missing, and so is any charge that needs one; formation energies were 0.5 eV off for Schottky and Frenkel pairs, nearly all in halides, and a like calculation of neutral oxygen vacancies was 0.8 eV off."}, "notes": ["Charges from +1 to −1 were calculated, in a supercell of 48 atoms whose images lie 10.0 Å apart. There, at one mean-value k-point, away from Γ, VASP relaxed ten defect structures with PBEsol, and then, with r²SCAN+rVV10, the best at each charge that the defect held. A relaxation stops, often at its first step in the second functional, once it is predicted to gain under 4 meV more in the first or 8 meV in the second, and that gain is counted. One that runs out of steps may have up to 50 meV left. The size correction (after Kumagai and Oba) uses a static permittivity of 6.7 to 12.2 by axis.", "The competing phases have Tm only as trivalent, so a real phase with another valence could raise the defect's least cost.", "The remaining notes are on the crystal's structure and ground state.", "Tm is calculated as trivalent, with its 4f electrons held in the core, so their moment and levels are left out. Its PAW file is pslibrary's, regenerated with an added f projector that was set by agreement with VASP.", "Tm's empty 4f level may really lie below the conduction band, and narrow the gap.", "The gap in r²SCAN+rVV10 is usually too narrow, unless a real 4f level lies inside it."], "caution": "Some of these results are doubtful; see the notes after them.", "structure": {"cell": {"a": 4.08, "b": 15.806, "c": 10.761}, "sites": [["Cs", "4c", 0, 0.2583, 0.25], ["Tm", "4a", 0, 0, 0], ["Zn", "4c", 0, 0.5407, 0.25], ["Se", "4c", 0, 0.946, 0.25], ["Se", "8f", 0, 0.3822, 0.5556]], "relaxed_in": "r²SCAN+rVV10", "starting_structure": "a measured one from the Crystallography Open Database"}, "values": {"host_band_gap_eV": 3.07, "stable_charges": [1, 0], "further_charges_may_be_stable": true, "transition_levels": [{"charges": "+1/0", "above_valence_band_eV": null, "below_conduction_band_eV": null}], "formation_energy_with_fermi_level_at_valence_band_top_eV": {"+1": -0.06, "0": null, "-1": 5.53}, "formation_energy_with_fermi_level_in_mid_gap_eV": 1.48, "growth_for_these_energies": {"favours_the_defect": "most", "chemical_potentials_from_elements_at_0_K_eV": {"Tm": -2.8, "Zn": 0.0}, "in_equilibrium_with": ["elemental Zn", "solid CsTmSe₂ (structure by analogy)", "solid CsTm₃Se₅ (structure by analogy)"]}, "opposite_growth": {"chemical_potentials_from_elements_at_0_K_eV": {"Tm": -5.73, "Zn": -1.59}, "in_equilibrium_with": ["solid ZnSe from the Materials Project", "solid Cs₂Se₅ from the Materials Project", "solid Cs₂Zn₃Se₄ (structure by analogy)"], "adds_to_formation_energy_eV": 1.33}, "unpaired_electrons_outside_4f_shells": {"+1": 0, "0": 1}}, "ground_state": {"method": "r²SCAN+rVV10", "program": "our DFT code", "energy_above_hull_meV_per_atom": 0, "magnetic_order_without_4f_moments": "none"}, "notes_on_the_results": {"notes": ["Aligned by the mean electrostatic potential, HSE06's valence-band top lies 0.29 eV below r²SCAN+rVV10's, and its conduction-band bottom 0.19 eV above r²SCAN+rVV10's, whose gap is 2.59 eV with the supercell's settings. The 4f electrons of Tm are held in the core, so any band edge, level or trapping that they would bring is left out. Unless it is said below, a deep level stays put while those edges move, so its depth changes by that edge's shift.", "It isn't known whether the defect can turn negative.", "At a charge of +1, it has 4 Se at 2.61 to 2.64 Å, where Zn had 4 Se at 2.42 to 2.53 Å. At a charge of 0 the defect has the localised electron. 37% of its orbital is on one Tm, with 44% in all on four more Tm nearby. The first Tm's 4 bonds to Se, of 2.61 to 2.64 Å, lengthen by 0.04 Å.", "The following capture's numbers are only for information, and aren't settled, since the energy of one of its two charges isn't. At a charge of 0 the defect can capture a hole from the valence-band top, which frees 2.38 eV. The atoms then move, by 2.6 amu^½ Å in mass-weighted distance, and give 0.37 eV to phonons, so the emission peaks at 2.02 eV. Of that relaxation, 0.17 eV is the correction for the cell's size, mostly for the ions' polarisation beyond it. The motion and its forces are only those within the cell. By the forces that set off that motion, the phonons' mean energy is 19 meV, and so the Huang–Rhys factor is 19. That makes the band 0.20 eV wide at half its height in the cold, and 0.33 eV at 300 K. The two states' parabolas cross 2.8 eV up, which is the classical barrier to capture without light. Any error in HSE06's gap passes into these energies.", "At a charge of 0 the electron is loosely trapped. In our tests such ones came out up to 1.1 eV deeper than in HSE06, so that charge's energy and levels aren't settled.", "These numbers aren't settled, and are only for information. With the Fermi level at the valence-band top, the formation energy came out at 2.33 eV at a charge of 0. A localised carrier's energy is from an orbital of the distorted cell without it, and moves with its band edge from r²SCAN to HSE06. Counted from the valence-band top, the runs put the level (+1/0) at 2.38 eV.", "With the Fermi level less than 0.06 eV above the valence-band top its energy is below zero, so it would form until it had pushed the Fermi level back.", "Only the nearest neighbours are listed, so longer bonds may be left out. HSE06 often makes so wide a gap too narrow, by a few tenths of an eV or, in the widest, by over 2 eV, so levels may lie further from one edge or both than is given, and one just inside the true gap may be missed. The edges' error also passes into the formation energies of charged states, and of those with a shallow or localised carrier."]}, "run_times": {"this_property": ["Our DFT code, r²SCAN single point, 2 runs (12 atoms): 14 s (48 k-points) and 20 s (120 k-points) on 4 vCPUs (Intel Xeon).", "Our DFT code, r²SCAN single point with band energies (12 atoms, 48 k-points, bands at 52 k-points): 13 s on 16 vCPUs (Intel Xeon).", "Our DFT code, r²SCAN single point with band energies, 2 runs (12 atoms): 13 s (48 k-points, bands at 8 k-points) and 27 s (81 k-points, bands at 4 k-points) on 4 vCPUs (Intel Xeon).", "Our DFT code, HSE06 single point with band energies (12 atoms, 48 k-points, bands at 1 k-point): 2.8 min on 16 vCPUs (Intel Xeon).", "Our DFT code, r²SCAN DFPT Γ-point phonons, permittivity and Born charges with their ground state (12 atoms, 81 k-points, 768-point k-mesh for the field's response in a reduced basis): 26 min on 16 vCPUs (Intel Xeon).", "pydefect, finite-size charge corrections, 15 runs: 2 to 4 s each on 4 vCPUs, summing to 45 s.", "Its runs, timed or not, include those on the perfect crystal, and any on an element, but not those behind its hull of competing phases."]}}